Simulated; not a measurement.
{"layers_of": "CN", "formula": "CN", "series": "Only the coverage changes.", "face": "CoSi₂(111)", "about": "Part of a network of reactions for the thermal atomic layer deposition of CoSi2 on itself. The slab was cut from the crystal at rev-vdW-DF2's lattice (a = 5.349 Å), and is 10.7 Å thick, with its lowest 50% of atoms held and Si outermost. In rev-vdW-DF2 it had the lowest surface energy of 18 endings of 9 low-index faces that aren't polar, each in its smallest cell, at chemical potentials midway between those of the film's equilibria with its two neighbouring solids. In rev-vdW-DF2's tests of this slab with Cl, CO and an adatom, a finer k-mesh than the energies' moved an energy of adsorption by up to 0.02 eV (1.6%), a wider cell (where the site was the same) by 0.01 eV (1.2%), and more held layers by 0.09 eV (7.5%), where the percentages are of those energies' mean size.", "method": "Plane-wave PAW DFT in our DFT code. rev-vdW-DF2 made the structures and vibrations, from starts that learned potentials proposed, and r²SCAN+rVV10, optB88-vdW and RPBE are single points on those structures. optB88-vdW is close kin to rev-vdW-DF2, so their agreement shows little. RPBE has no dispersion, so it binds large fragments too weakly, to the slab and to each other. A star marks what is adsorbed. Energies are electronic, with no zero-point energy unless they say so. PET-MAD ran with D3 dispersion. The slab is Co36Si72, with its lowest 54 atoms held, in a cell of 1.12 nm² by 27.5 Å, with a dipole correction. Its k-mesh is 2×2 shifted for structures and 3×3 shifted for energies, which are extrapolated from a Gaussian smearing of 0.2 eV. Each energy had a search for lower electronic states. rev-vdW-DF2's also tested for a magnet, and the other methods have spin only where it found one. Each layer is the lowest that was found with every copy whole and touching the slab, and with no atom of the slab over about 1.8 Å from its site. It has to repeat with the cell, so an order that doesn't fit is missed. Copies may not come within bonding distance, of about 1.25 single bonds, except by metal, Si or B atoms, or as bare P. Nothing here tests a layer against breaking up, or against a compound of the film.", "known_errors": ["Against 9 binding energies of H, O and small molecules on Ru, Rh and Ir, derived from measurements, the mean absolute error was 0.33 eV (29% of the mean size) in rev-vdW-DF2, 0.49 (43%) in r²SCAN+rVV10, 0.33 (29%) in optB88-vdW and 0.29 (25%) in RPBE. In rev-vdW-DF2, all of them were too strong. RPBE's error is mostly that of NH₃ and two alkanes, which it binds too weakly or not at all. In rev-vdW-DF2, 7 differences between them of over 0.2 eV (0.61 on average) were 25% off, and 100% had the right sign. So rev-vdW-DF2 missed our pass mark (0.2 eV and 25%, with differences under 50% off and 85% right in sign). Trends between faces are barely tested. No measured case had a halogen, a precursor or a large ligand, or was on Mo or a compound.", "Against the 7 densest layers seen in vacuum on Ru and Rh, the mean absolute error was 0.10 of a layer (17% of the mean size) in rev-vdW-DF2, 0.14 (23%) in r²SCAN+rVV10, 0.10 (17%) in optB88-vdW and 0.08 (14%) in RPBE. Ours end where one more molecule binds by under 30 kT, partly at assumed temperatures, and Cl's and Br's were 56% and 31% too dense in rev-vdW-DF2, though slow sticking may limit the measured ones. Against 2 measured falls of binding with coverage on Ru, the mean absolute error was 0.18 eV (41% of the mean size) in rev-vdW-DF2, 0.15 (34%) in r²SCAN+rVV10, 0.18 (40%) in optB88-vdW and 0.07 (16%) in RPBE. So rev-vdW-DF2 met our pass mark (20% in the layers, and 0.2 eV and 50% in the falls). No measured case was of a large ligand, or on Mo or a compound.", "For 42 random fragments and faces, a search twice as long from another seed differed by 0.010 eV a copy on average over 216 counts (4% of their mean change with coverage), and 0.24 at worst, where no atom of the slab had moved by over 0.8 Å. Where one had, it was 0.037 eV a copy on average over 69 counts (11% of their mean change with coverage), and 0.23 at worst.", "In 54 random cases with no spin in the narrower cells, VASP's r²SCAN+rVV10 gave the changes in a copy's mean energy with coverage within 0.011 eV of this program's on average (2.4% of their mean size), and 0.05 eV at worst."], "search": "At each count the learned potential PET-MAD began 64 to 96 relaxations, of ordered and random arrangements and of changes to the lowest. Another learned potential also ranked the lowest, with short anneals. DFT relaxed up to 7 of each count, and a lower one may exist.", "reaction": "CH4(g) + NH3(g) → CN* + 3.5 H2(g)", "how_to_read": "A further copy's energy is the mean for those added since the row before. Structures have z from the clean slab's highest atom. Only the last listed copy vibrates, with everything else still, and it needn't be a typical one.", "clean_face_in_rev-vdW-DF2": {"sides_Å": [[11.35, 0.0], [-5.67, 9.83]], "repeats_of_its_smallest_cell": 9, "work_function_eV": 5.15, "highest_atoms_Å": "Si 0.03 2.17 -1.44; Si -1.86 5.44 -1.44; Si -3.75 8.72 -1.44; Si 3.81 2.17 -1.44; Si 1.92 5.44 -1.44; Si 0.03 8.72 -1.44; Si 7.59 2.17 -1.44; Si 5.70 5.44 -1.44; Si 3.81 8.72 -1.44; Co 1.92 1.08 -0.68; Co 0.03 4.35 -0.68; Co -1.86 7.63 -0.68; Co 5.70 1.08 -0.68; Co 3.81 4.35 -0.68; Co 1.92 7.63 -0.68; Co 9.48 1.08 -0.68; Co 7.59 4.35 -0.68; Co 5.70 7.63 -0.68; Si 11.37 -0.01 0.00; Si 9.48 3.26 0.00; Si 7.59 6.54 0.00; Si 3.80 -0.01 0.00; Si 1.91 3.26 0.00; Si 0.02 6.54 0.00; Si 7.59 -0.01 0.00; Si 5.70 3.26 0.00; Si 3.80 6.54 0.00"}, "layers": [{"copies": 1, "per_nm²": 0.9, "each_further_copy_eV": {"rev-vdW-DF2": 2.51, "r²SCAN+rVV10": 2.7, "optB88-vdW": 2.44, "RPBE": 3.03, "range": "0.59 eV, 22% of their mean size (0.26 eV without RPBE)", "signs": "agree"}, "in_rev-vdW-DF2": {"copies_by_their_bonds": {"C to 1 Co and 1 Si; N to 1 Co and 1 Si": 1}, "bonds_to_the_slab_Å": {"C–Co": "2.04", "C–Si": "1.88", "N–Co": "2.16", "N–Si": "1.88"}, "mean_bader_charge_e": -1.33, "work_function_eV": 5.11, "largest_move_of_a_slab_atom_Å": 0.18, "the_last_copy's_wavenumbers_cm-1": "211 313 321 356 407 1675", "structure_Å": "C -2.43 6.93 1.23; N -1.21 6.98 1.35"}}, {"copies": 4, "per_nm²": 3.6, "each_further_copy_eV": {"rev-vdW-DF2": 2.51, "r²SCAN+rVV10": 2.64, "optB88-vdW": 2.46, "RPBE": 2.96, "range": "0.50 eV, 19% of their mean size (0.18 eV without RPBE)", "signs": "agree"}, "mean_of_all_copies_eV": {"rev-vdW-DF2": 2.51, "r²SCAN+rVV10": 2.65, "optB88-vdW": 2.46, "RPBE": 2.98}, "in_rev-vdW-DF2": {"copies_by_their_bonds": {"C to 1 Co and 1 Si; N to 1 Si": 4}, "bonds_to_the_slab_Å": {"C–Co": "1.80 to 1.81", "C–Si": "2.01 to 2.04", "N–Si": "1.98 to 2.00"}, "to_the_nearest_other_copy_Å": "3.07 to 3.11", "mean_bader_charge_e": -0.93, "work_function_eV": 5.83, "largest_move_of_a_slab_atom_Å": 0.23, "the_last_copy's_wavenumbers_cm-1": "152 261 380 393 557 1827", "structure_Å": "C -0.56 4.08 1.14; N -1.36 3.60 1.91; C 5.75 1.67 1.16; N 5.85 2.61 1.91; C 2.32 0.70 1.16; N 3.11 0.16 1.90; C 3.28 4.14 1.16; N 2.44 3.68 1.90"}}, {"copies": 6, "per_nm²": 5.4, "each_further_copy_eV": {"rev-vdW-DF2": 2.52, "r²SCAN+rVV10": 2.6, "optB88-vdW": 2.48, "RPBE": 3.06, "range": "0.58 eV, 22% of their mean size (0.12 eV without RPBE)", "signs": "agree"}, "mean_of_all_copies_eV": {"rev-vdW-DF2": 2.51, "r²SCAN+rVV10": 2.63, "optB88-vdW": 2.46, "RPBE": 3.01}, "in_rev-vdW-DF2": {"copies_by_their_bonds": {"C to 1 Co and 1 Si; N to 1 Si": 6}, "bonds_to_the_slab_Å": {"C–Co": "1.80 to 1.81", "C–Si": "2.01 to 2.02", "N–Si": "1.98 to 1.99"}, "to_the_nearest_other_copy_Å": "3.04", "mean_bader_charge_e": -0.92, "work_function_eV": 6.07, "largest_move_of_a_slab_atom_Å": 0.21, "the_last_copy's_wavenumbers_cm-1": "147 265 393 402 562 1832", "structure_Å": "C 6.07 0.76 1.14; N 6.89 0.25 1.87; C 7.05 4.19 1.14; N 6.20 3.73 1.87; C 3.26 4.03 1.12; N 2.50 3.48 1.88; C 9.52 1.62 1.14; N 9.56 2.59 1.87; C -0.07 4.98 1.12; N -0.16 5.92 1.88; C 2.43 7.40 1.12; N 3.29 7.01 1.88"}}, {"copies": 9, "per_nm²": 8.1, "each_further_copy_eV": {"rev-vdW-DF2": 2.63, "r²SCAN+rVV10": 2.7, "optB88-vdW": 2.59, "RPBE": 3.16, "range": "0.57 eV, 21% of their mean size (0.11 eV without RPBE)", "signs": "agree"}, "mean_of_all_copies_eV": {"rev-vdW-DF2": 2.55, "r²SCAN+rVV10": 2.66, "optB88-vdW": 2.51, "RPBE": 3.06}, "in_rev-vdW-DF2": {"copies_by_their_bonds": {"C to 1 Co and 1 Si; N to 1 Si": 9}, "bonds_to_the_slab_Å": {"C–Co": "1.81", "C–Si": "1.99", "N–Si": "2.01"}, "to_the_nearest_other_copy_Å": "3.09", "mean_bader_charge_e": -0.9, "work_function_eV": 6.37, "largest_move_of_a_slab_atom_Å": 0.1, "the_last_copy's_wavenumbers_cm-1": "145 256 384 387 579 1840", "structure_Å": "C 5.15 0.79 1.12; N 4.33 0.32 1.87; C 1.37 7.34 1.12; N 0.55 6.87 1.87; C 8.93 0.79 1.12; N 8.11 0.32 1.87; C 3.26 4.07 1.12; N 2.44 3.59 1.87; C 5.15 7.34 1.12; N 4.33 6.87 1.87; C 1.37 0.79 1.12; N 0.55 0.32 1.87; C 7.04 4.07 1.12; N 6.22 3.59 1.87; C -2.41 7.34 1.12; N -3.23 6.87 1.87; C -0.52 4.07 1.12; N -1.34 3.59 1.87"}}, {"copies": 10, "per_nm²": 9.0, "each_further_copy_eV": {"rev-vdW-DF2": 3.82, "r²SCAN+rVV10": 4.35, "optB88-vdW": 3.59, "RPBE": 4.32, "range": "0.76 eV, 19% of their mean size (0.76 eV without RPBE)", "signs": "agree"}, "mean_of_all_copies_eV": {"rev-vdW-DF2": 2.68, "r²SCAN+rVV10": 2.83, "optB88-vdW": 2.61, "RPBE": 3.18}, "in_rev-vdW-DF2": {"copies_by_their_bonds": {"C to 1 Co and 1 Si; N to 1 Si": 7, "C to 1 Co and 1 Si": 2, "C to 1 Si": 1}, "bonds_to_the_slab_Å": {"C–Co": "1.80 to 1.87", "C–Si": "1.86 to 2.13", "N–Si": "1.96 to 2.00"}, "to_the_nearest_other_copy_Å": "2.69 to 3.03", "mean_bader_charge_e": -0.83, "work_function_eV": 7.19, "largest_move_of_a_slab_atom_Å": 0.17, "the_last_copy_is_bonded": "C to 1 Co and 1 Si; N to 1 Si", "the_last_copy's_wavenumbers_cm-1": "150 275 384 389 574 1843", "structure_Å": "C 5.11 7.45 1.11; N 4.25 7.01 1.85; C -0.60 4.09 1.09; N -1.41 3.57 1.82; C 1.37 0.85 1.13; N 0.52 0.37 1.85; C 1.33 7.36 1.11; N 0.52 6.87 1.86; C 7.53 4.88 1.05; N 7.49 5.82 1.82; C 4.35 4.15 1.08; N 5.17 3.66 1.82; C 1.90 3.49 1.98; N 1.90 3.61 3.14; C -2.27 8.12 1.20; N -2.58 8.39 2.31; C 5.21 0.83 1.22; N 4.92 0.74 2.36; C 8.97 0.79 1.09; N 8.15 0.33 1.85"}}, {"copies": 11, "per_nm²": 9.9, "each_further_copy_eV": {"rev-vdW-DF2": 3.87, "r²SCAN+rVV10": 4.35, "optB88-vdW": 3.62, "RPBE": 4.46, "range": "0.84 eV, 21% of their mean size (0.73 eV without RPBE)", "signs": "agree"}, "mean_of_all_copies_eV": {"rev-vdW-DF2": 2.79, "r²SCAN+rVV10": 2.96, "optB88-vdW": 2.71, "RPBE": 3.3}, "in_rev-vdW-DF2": {"copies_by_their_bonds": {"C to 1 Co and 1 Si; N to 1 Si": 5, "C to 1 Co and 1 Si": 2, "C to 1 Si": 2, "C to 1 Co and 2 Si": 1, "C to 1 Co and 1 Si; N to 1 Co and 1 Si": 1}, "bonds_to_the_slab_Å": {"C–Co": "1.80 to 2.10", "C–Si": "1.85 to 2.40", "N–Co": "2.18", "N–Si": "1.82 to 1.99"}, "to_the_nearest_other_copy_Å": "2.65 to 2.93", "mean_bader_charge_e": -0.81, "work_function_eV": 7.76, "largest_move_of_a_slab_atom_Å": 0.15, "the_last_copy_is_bonded": "C to 1 Co and 1 Si; N to 1 Co and 1 Si", "the_last_copy's_wavenumbers_cm-1": "266 350 357 393 485 1889", "structure_Å": "C -2.27 7.45 1.27; N -2.55 7.31 2.40; C -2.12 3.40 1.88; N -2.25 3.50 3.03; C 2.46 0.92 1.07; N 3.26 0.44 1.84; C 5.11 7.42 1.10; N 4.27 6.94 1.83; C 3.79 4.02 1.29; N 3.83 3.84 2.46; C 5.81 1.45 1.27; N 5.93 1.66 2.43; C 1.41 7.32 1.07; N 0.60 6.86 1.84; C 0.35 4.02 1.07; N 1.08 3.44 1.83; C 9.00 0.68 1.06; N 8.25 0.08 1.79; C 0.09 0.16 1.97; N 0.10 0.23 3.14; C 7.10 5.28 1.18; N 6.54 4.22 1.28"}}, {"copies": 13, "per_nm²": 11.7, "mean_of_all_copies_eV": {"rev-vdW-DF2": 2.96, "r²SCAN+rVV10": 3.2, "optB88-vdW": 2.84, "RPBE": 3.51}, "in_rev-vdW-DF2": {"copies_by_their_bonds": {"C to 1 Co and 1 Si; N to 1 Si": 3, "C to 1 Co and 2 Si": 2, "N to 1 Si": 2, "C to 1 Si": 2, "C to 1 Co and 1 Si": 1, "C to 1 Co; N to 1 Si": 1, "C to 1 Co and 2 Si; N to 1 Si": 1, "C to 1 Co and 1 Si; N to 1 Co and 1 Si": 1}, "bonds_to_the_slab_Å": {"C–Co": "1.74 to 2.07", "C–Si": "1.85 to 2.41", "N–Co": "2.16", "N–Si": "1.72 to 1.95"}, "to_the_nearest_other_copy_Å": "2.63 to 2.88", "mean_bader_charge_e": -0.85, "work_function_eV": 7.95, "largest_move_of_a_slab_atom_Å": 1.48, "the_last_copy_is_bonded": "C to 1 Co and 1 Si; N to 1 Co and 1 Si", "the_last_copy's_wavenumbers_cm-1": "268 342 381 389 472 1879", "structure_Å": "C 10.04 0.80 1.03; N 10.90 0.32 1.73; C 3.97 3.84 1.41; N 4.14 3.51 2.54; C 1.90 5.80 3.83; N 2.31 5.84 2.72; C -2.59 7.78 1.23; N -3.20 7.75 2.25; C 6.14 1.54 1.36; N 6.47 1.79 2.47; C 1.27 3.01 1.95; N 0.92 2.78 3.03; C 9.18 3.25 1.89; N 9.09 3.33 3.05; C 2.54 0.91 0.82; N 3.27 0.67 1.73; C -0.28 4.93 1.01; N -0.30 5.88 1.76; C -0.02 8.48 3.59; N -0.36 8.83 2.51; C 5.25 7.30 0.87; N 4.65 6.83 1.80; C 2.27 8.04 1.08; N 2.30 9.06 1.76; C 6.64 4.37 1.14; N 7.31 5.36 1.20"}}, {"copies": 14, "per_nm²": 12.6, "mean_of_all_copies_eV": {"rev-vdW-DF2": 3.17, "r²SCAN+rVV10": 3.42, "optB88-vdW": 3.05, "RPBE": 3.72}, "in_rev-vdW-DF2": {"copies_by_their_bonds": {"C to 1 Si": 5, "C to 1 Co and 1 Si": 3, "C to 1 Co and 2 Si": 2, "N to 1 Co and 1 Si": 1, "C to 2 Co and 2 Si; N to 2 Co and 2 Si": 1, "C to 1 Co and 2 Si; N to 1 Si": 1, "C to 1 Co and 1 Si; N to 1 Co and 1 Si": 1}, "bonds_to_the_slab_Å": {"C–Co": "1.83 to 2.22", "C–Si": "1.81 to 2.40", "N–Co": "2.01 to 2.21", "N–Si": "1.80 to 2.14"}, "to_the_nearest_other_copy_Å": "2.52 to 2.89", "copies_under_a_slab_atom": 1, "mean_bader_charge_e": -0.88, "work_function_eV": 8.44, "largest_move_of_a_slab_atom_Å": 1.29, "the_last_copy_is_bonded": "C to 1 Co and 1 Si; N to 1 Co and 1 Si", "the_last_copy's_wavenumbers_cm-1": "244 323 346 384 492 1897", "structure_Å": "C -4.24 6.24 1.71; N -4.55 5.85 2.77; C 7.44 3.57 1.03; N 7.60 2.97 2.04; C 3.72 6.37 2.46; N 3.60 6.47 3.62; C -5.20 8.92 2.73; N -5.29 8.49 3.81; C 5.30 0.77 1.21; N 5.18 0.61 2.38; C 1.54 3.84 1.89; N 1.28 4.33 2.92; C 0.84 7.51 2.46; N 1.08 7.44 1.28; C 4.31 3.83 1.22; N 4.68 3.49 2.29; C 3.96 8.00 0.06; N 4.75 9.19 0.16; C -2.07 8.02 1.22; N -2.23 8.20 2.38; C 2.26 1.15 1.49; N 2.42 1.23 2.66; C 9.91 1.65 1.08; N 10.72 1.48 1.93; C 7.95 0.03 1.96; N 8.39 -0.13 3.03; C -0.67 5.27 1.26; N -1.23 4.21 1.15"}}, {"copies": 15, "per_nm²": 13.5, "mean_of_all_copies_eV": {"rev-vdW-DF2": 3.29, "r²SCAN+rVV10": 3.58, "optB88-vdW": 3.15, "RPBE": 3.87}, "in_rev-vdW-DF2": {"copies_by_their_bonds": {"C to 1 Si": 4, "C to 1 Co and 1 Si": 2, "C to 1 Co and 1 Si; N to 1 Co and 1 Si": 2, "N to 1 Si": 2, "C to 1 Co and 1 Si; N to 1 Si": 2, "C to 1 Co and 2 Si": 2, "N to 1 Co and 1 Si": 1}, "bonds_to_the_slab_Å": {"C–Co": "1.74 to 1.93", "C–Si": "1.84 to 2.41", "N–Co": "1.93 to 2.17", "N–Si": "1.72 to 1.90"}, "to_the_nearest_other_copy_Å": "2.50 to 2.77", "mean_bader_charge_e": -0.85, "work_function_eV": 8.66, "largest_move_of_a_slab_atom_Å": 1.46, "the_last_copy_is_bonded": "N to 1 Co and 1 Si", "the_last_copy's_wavenumbers_cm-1": "199 274 348 379 463 1721", "structure_Å": "C 0.18 0.26 1.84; N 0.27 0.28 3.00; C 3.74 7.62 2.50; N 3.65 7.85 3.64; C -2.19 8.15 1.36; N -2.48 8.51 2.45; C 4.69 4.35 0.51; N 4.28 5.41 1.01; C 5.35 2.68 3.52; N 5.72 2.76 2.39; C 2.35 2.21 0.76; N 2.91 1.19 1.18; C 9.09 0.64 0.91; N 8.33 -0.03 1.58; C 2.33 4.63 2.37; N 2.62 4.86 3.47; C -1.53 5.54 3.85; N -1.42 5.70 2.68; C 1.46 7.20 0.82; N 0.68 6.92 1.68; C 8.87 2.83 2.10; N 8.65 2.50 3.19; C -0.02 3.51 1.37; N 0.19 3.04 2.44; C 5.63 0.31 1.17; N 5.68 -0.17 2.25; C 7.36 4.85 1.26; N 7.25 5.10 2.41; C 6.48 7.47 2.36; N 6.34 7.43 1.14"}}], "denser_layers": "With 16 copies PET-MAD's relaxations left no such layer: two copies came within bonding distance (25 starts); one of the slab's atoms left its site (7 starts). DFT didn't try that count. So the last row is where the search ended, and a real layer may saturate before or after it.", "unevenness": "In rev-vdW-DF2 these counts lie above patches of a thinner and a denser layer: 14 (0.42 eV a cell). Either the copies gather into islands, or the denser layer rebuilds the face, or the cell or the search missed a lower arrangement.", "lower_structures": ["In rev-vdW-DF2, with 11 in the cell, a start in which one of the slab's atoms left its site ended 2.27 eV a cell lower, so that layer is at best metastable.", "In rev-vdW-DF2, with 13 in the cell, a start in which one of the slab's atoms left its site ended 0.58 eV a cell lower, so that layer is at best metastable.", "In rev-vdW-DF2, with 14 in the cell, a start in which one of the slab's atoms left its site ended 3.62 eV a cell lower, so that layer is at best metastable.", "In rev-vdW-DF2, with 15 in the cell, a start in which one of the slab's atoms left its site ended 4.56 eV a cell lower, so that layer is at best metastable."], "whether_the_methods_agree_on_further_copies": {"margin_eV": 0.05, "on_each_member's_sign": {"agree": 6, "disagree": 0}, "on_each_pair's_order": {"agree": 10, "disagree": 0, "too_close_to_tell": 5}}, "doubts": ["Some of these results are doubtful; see the notes after them."], "notes_on_the_results": {"doubts": ["With 13, 14, 15 in the cell, atoms of the slab move by up to 1.5 Å, which the listed structures don't show. So those energies include a lifting of atoms or a rebuilding of the face, which wasn't searched for itself. They can lie several eV a cell above the lowest, so no further copy's energy is listed between such a row and the next."]}, "run_times": ["a search for a fragment's layers with the learned potential PET-MAD (144 atoms): 5,665 s on 16 vCPUs (AMD EPYC).", "anneals by molecular dynamics, and relaxations with a learned potential, and not DFT, 9 runs (110 to 138 atoms): 34 to 101 s each on one shared H100.", "relaxations with a learned potential, and not DFT, 9 runs (110 to 138 atoms): 1 to 4 s each on one shared H100.", "rev-vdW-DF2 relaxation of a slab in our DFT code, 42 runs (108 to 138 atoms): 32 to 461 s each on 16 vCPUs (AMD EPYC).", "rev-vdW-DF2 single point on a slab in our DFT code, with a search for lower electronic states, 11 runs (108 to 138 atoms): 19 to 548 s each on 16 vCPUs (AMD EPYC).", "r²SCAN+rVV10 single point on a slab in our DFT code, with a search for lower electronic states, 10 runs (108 to 138 atoms): 115 to 334 s each on 16 vCPUs (AMD EPYC).", "optB88-vdW single point on a slab in our DFT code, with a search for lower electronic states, 10 runs (108 to 138 atoms): 45 to 94 s each on 16 vCPUs (AMD EPYC).", "RPBE single point on a slab in our DFT code, with a search for lower electronic states, 10 runs (108 to 138 atoms): 34 to 76 s each on 16 vCPUs (AMD EPYC).", "rev-vdW-DF2 force constants of an adsorbate by finite differences in our DFT code, 9 runs (110 to 138 atoms): 240 to 349 s each on 16 vCPUs (AMD EPYC)."]}